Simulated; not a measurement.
{"formula": "Sc2In4O9", "space_group": "P-3c1", "property": "refractive index and optical absorption", "method": {"name": "r²SCAN by independent particles, moved to HSE06's gap, without excitons, local fields, phonons or spin–orbit coupling", "program": "dft", "known_error": "In our tests on 54 crystals with direct gaps over 1.2 eV, it missed the refractive index measured below the gap by 3% on average, while Abbe numbers were about a quarter too high, and absorption near the edge was often only half the measured."}, "notes": ["The remaining notes are on the crystal's structure and ground state.", "The gap in r²SCAN is typically 20 to 30% too narrow, by our tests."], "values": {"refractive_index_at_long_wavelengths": 2.0, "electronic_permittivity": 3.98, "refractive_index_at_589_nm": 2.04, "refractive_index_at_589_nm_by_polarisation": {"across c": 2.06, "along c": 2.0}, "birefringence_at_long_wavelengths": 0.053, "birefringence_at_589_nm": 0.057, "abbe_number": 32, "onset_of_direct_absorption_at_1_per_μm_eV": 4.3, "onset_above_band_gap_eV": 0.29, "onset_of_direct_absorption_at_10_per_μm_eV": 4.97, "direct_absorption_at_589_nm_per_μm": 0, "efficiency_of_an_ideal_solar_cell_0.5_μm_thick_by_direct_absorption_percent": 0.0}, "structure": {"cell": {"a": 5.441, "c": 14.524}, "sites": [["Sc", "4c", 0, 0, 0.1448], ["In", "4d", "1/3", "2/3", 0.0233], ["In", "4d", "1/3", "2/3", 0.3096], ["O", "6f", 0.2903, 0, 0.25], ["O", "12g", 0.0359, 0.3604, 0.9161]], "relaxed_in": "r²SCAN", "starting_structure": "a calculated one from the Alexandria database"}, "ground_state": {"method": "r²SCAN", "program": "dft", "energy_above_hull_meV_per_atom": 41, "magnetic_order": "none"}, "notes_on_the_results": {"notes": ["Every transition is moved up by 0.96 eV, which makes the least direct gap 4.14 eV, as in HSE06. The band gap in HSE06 is 4.01 eV, and without phonons nothing is absorbed between the two.", "The transition across r²SCAN's least direct gap, at Γ, is weak: its Kane energy 2|p|²/m is 0.92 eV, as a mean over polarisations (1.4 across c and 0.00 along c). That is summed over the 2 transitions within about 0.03 eV of the lowest. The first transition at that point whose mean Kane energy is 1 eV or more lies 0.15 eV higher.", "Some polarisation reaches 1 per μm at 4.27 eV, and at 4.37 eV all of them do, a spread of 0.11 eV. By axis, it is first reached at 4.27 eV across c and 4.37 eV along c.", "Up to 11 eV, the mean ε₂, smoothed, has peaks of 5.9 at 7.2 eV and 4.9 at 9.4 eV.", "The onsets share the error of HSE06's gap. In our tests on crystals other than halides to which it gave 4 to 6 eV, HSE06 missed 14 measured band gaps by 0.4 eV on average, nearly always too narrow, and 28 edges of absorption by as much, either way."]}, "run_times": {"this_property": ["HSE06 single point with band energies (30 atoms, 36 k-points, bands at 4 k-points): 42 s on 16 vCPUs (AMD EPYC).", "r²SCAN single point with independent-particle optics, 2 runs (30 atoms, 50 k-points): 24 s (1 k-point for the optics, 66 empty bands) and 22 min (104 empty bands) on 4 vCPUs (AMD EPYC).", "Together these used 99 vCPU-minutes."]}}